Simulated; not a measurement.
{"property": "hyperfine couplings of a paramagnetic defect, as ESR and ENDOR would see them", "host": "α-quartz SiO₂", "formula": "SiO2", "defect": "Sn on a site of Si next to an interstitial Cu", "symbol": "Sn_Si–Cu_i", "charge": 0, "spin_S": "1/2", "method": "Every coupling is calculated by DFT, and not measured, in the plane-wave PAW program VASP 6.6.1 (a patched build), with the tensors as in Szász, Hornos, Marsman and Gali (Phys. Rev. B 88, 075202). Each is under its method's name: the screened hybrid HSE06; DD-PBE0, an unscreened hybrid with a share of 1/ε∞ = 0.417 of exact exchange (with ε∞ from r²SCAN in our DFT code); the meta-GGA r²SCAN; or the GGA PBEsol. With less exact exchange a trapped carrier tends to spread further. The cell has 144 sites, on r²SCAN's lattice from our DFT code, with the Γ point alone, a cutoff of 450 eV and the PAW files Cu_pv, O, Si_GW and Sn_d_GW. The starting structure and the spin came from an earlier search over sites, shapes and spins, in r²SCAN and HSE06 in our DFT code. HSE06 relaxed it at that spin, aiming at forces under 0.05 eV/Å. Each method was then made self-consistent at that one structure and spin, from HSE06's orbitals. The contact term includes VASP's perturbative term for the core's polarisation at Cu and O, which VASP finds with a GGA's potential in every method. It leaves out the frozen core's polarisation at Si and Sn. The calculation is scalar-relativistic, with no spin–orbit coupling, and so has no g shift and no orbital term. It has no vibrations either. Nuclear spins, moments and abundances are from EasySpin's table, after Stone (IAEA INDC(NDS)-0658 and 0650).", "lab_check": "For transition-metal guests' own nuclei, the method missed its check against 28 measured couplings: HSE06's median error in a coupling's size was 39%, with 8 within 30%. DD-PBE0's was 39%, r²SCAN's 51% and PBEsol's 48%. Even the 16 d³ and d⁵ ions of V to Fe, which have little orbital moment, were all too small in size in HSE06, by 30 to 57%. The 5 d⁷ and d⁸ ions of Co, Ni and Cu, whose orbital term is left out, were all too large, by 15 to 216%. For nuclei other than transition-metal guests' own, the method passed its check against 73 measured couplings of 45 centres: HSE06's median error in a coupling's size was 7%, with 65 within 30%. DD-PBE0's was 7%, r²SCAN's 10% and PBEsol's 19%. HSE06's median error in 16 measured quadrupole couplings' sizes was 8%, and 58 of 71 centres had the point group of their source's model. Signs weren't checked, and many of the measured values were read from abstracts or from others' tables. Another 8 measured centres have no finished calculation.", "known_error": "In tests in HSE06 on a few centres, the largest coupling of the atom with the most spin changed by up to 7% in a cell twice as large (5 centres, in SiC, AlN, Si₃N₄ and HfO₂), by up to 3% with a higher cutoff and finer grids (9 centres), and by under 1% when relaxed further (10). In the first two of those tests, weaker couplings changed by up to 11% and 6%. All of those were at the Γ point. For five more centres in smaller cells of InGaZnO₄, In₂O₃ and ZnO, three of them at a mean-value point, the higher cutoff and finer grids changed none by over 4%. In narrower gaps the spin reaches further, and the errors are larger: for Se⁺ in Si, in PBEsol, 512 sites on a mesh changed the nearest Si's coupling by about 20%, and a weaker one by over a factor of two. Each PAW file was tested on a few small radicals or free ions, against all-electron X2C in PySCF in the same functional, with the coupling's operator by our own code. Each isotope below has VASP's error in a for the worst test with s-like spin, and for the worst with pure p or d spin, whose a comes from polarisation alone, where there was such a test. Those errors are percentages of the all-electron HSE06 value, and a positive one lies on the side away from zero. With p or d spin, much of r²SCAN's and PBEsol's difference from HSE06 in a is this error in the core's treatment, so b and the atoms' spins compare the functionals more fairly. The field gradients weren't tested in that way. Quadrupole couplings of B, Zn, Ga, Ge and In may be somewhat off. Searching 61 defects again, with three times the random moves, found a lower state at 7 of their 183 stable charges (4%).", "definitions": "Couplings are for H = S·A·I, with the state's whole spin S, and include the sign of the isotope's magnetic moment. The isotropic part a is the contact term. The axial part b is half of the dipolar principal value of largest size, so an axial tensor has a + 2b along its axis and a − b across it. At g = 2, 28.0 MHz splits a line by 1 mT. Vzz is the electric field gradient's principal value of largest size, and η is |Vxx − Vyy|/|Vzz|. In the methods other than HSE06, b and Vzz are from the principal values whose axes lie nearest to HSE06's. An atom's spin is the net spin, in electrons, of all the space that is nearer to it than to any other atom, so a vacancy's is shared among its neighbours. The parts by angular momentum are those within its PAW sphere, which misses much of a diffuse orbital and can take in some of a neighbour's. Places are in Å from the defect's middle. They and the axes are in the Cartesian frame of the primitive cell below. A small v is a vacancy.", "notes": ["In the search this charge was never the lowest, at any Fermi level in the gap, so it would be seen only out of equilibrium, as after light or irradiation."], "structure_in_HSE06": {"in_words": "One Sn lies 0.62 Å from a 4-fold site of Si, with 4 O at 1.96 to 2.11 Å. One Cu lies between the sites, with 4 O at 1.97 to 2.46 Å. Those two atoms are 3.00 Å apart.", "atoms_as_element_x_y_z_spin": ["Sn 0.81 1.23 0.28 0.46", "Cu -0.81 -1.23 -0.28 0.01", "O 2.73 1.00 0.55 0.10", "O 0.79 -0.39 -1.05 0.01", "O 0.51 2.47 -1.23 0.14", "O -2.39 -2.36 -0.63 0.00", "O -0.43 -0.08 1.37 0.16", "O -0.37 3.50 -3.35 0.01"]}, "spin_on_all_atoms_by_element": {"HSE06": {"Cu": 0.01, "O": 0.52, "Si": 0.01, "Sn": 0.46}, "DD-PBE0": {"Cu": 0.01, "O": 0.51, "Si": 0.01, "Sn": 0.48}, "r²SCAN": {"Cu": 0.03, "O": 0.52, "Si": 0.01, "Sn": 0.44}, "PBEsol": {"Cu": 0.04, "O": 0.54, "Si": 0.02, "Sn": 0.41}}, "isotopes": {"¹¹⁹Sn": {"I": "1/2", "γ/2π_MHz/T": -15.966, "natural_abundance_percent": 8.59, "tests_on_radicals": {"with s-like spin": {"all_electron_a_in_HSE06_MHz": -4108, "VASP's_error_percent": {"HSE06": -2, "r²SCAN": -3, "PBEsol": 4}}, "with pure p spin": {"all_electron_a_in_HSE06_MHz": -1134, "VASP's_error_percent": {"HSE06": -9, "r²SCAN": -22, "PBEsol": 8}}, "VASP's_error_in_b_in_HSE06_percent": 0}}, "⁶³Cu": {"I": "3/2", "γ/2π_MHz/T": 11.3, "Q_barn": -0.22, "natural_abundance_percent": 69.17, "tests_on_radicals": {"with pure d spin": {"all_electron_a_in_HSE06_MHz": -367, "VASP's_error_percent": {"HSE06": -21, "r²SCAN": 2}}, "with s-like spin": {"all_electron_a_in_HSE06_MHz": 5937, "VASP's_error_percent": {"HSE06": 1, "r²SCAN": 1, "PBEsol": 3}}, "VASP's_error_in_b_in_HSE06_percent": 6}}, "¹⁷O": {"I": "5/2", "γ/2π_MHz/T": -5.774, "Q_barn": -0.0256, "natural_abundance_percent": 0.038, "tests_on_radicals": {"with s-like spin": {"all_electron_a_in_HSE06_MHz": -275, "VASP's_error_percent": {"HSE06": 3, "r²SCAN": 15, "PBEsol": 6}}, "with pure p spin": {"all_electron_a_in_HSE06_MHz": -58.8, "VASP's_error_percent": {"HSE06": 5, "r²SCAN": 69, "PBEsol": 19}}, "VASP's_error_in_b_in_HSE06_percent": 2}}, "²⁹Si": {"I": "1/2", "γ/2π_MHz/T": -8.465, "natural_abundance_percent": 4.6832, "tests_on_radicals": {"with s-like spin": {"all_electron_a_in_HSE06_MHz": -416, "VASP's_error_percent": {"HSE06": 1, "r²SCAN": -5, "PBEsol": 2}}, "with pure p spin": {"all_electron_a_in_HSE06_MHz": -145, "VASP's_error_percent": {"HSE06": 3, "r²SCAN": -15, "PBEsol": 8}}, "VASP's_error_in_b_in_HSE06_percent": -1}}}, "about_the_shells": "No symmetry was imposed on the runs. The approximate point group has those of the crystal's operations that keep the nearby atoms within 0.07 Å (0.2 Å in a flexible network, if its bonds match), and the main spins and their couplings within 15%, in HSE06 or on a mesh if one was run. Spins and tensors are averaged over it, since the supercell and its k-point often have less symmetry than the defect. Where they split like nuclei by more than that, the group found is too low. A shell is the nuclei of one element that lie about as far from the defect's middle and whose principal values match within about 5% of the largest, by symmetry or by chance. Its values are their mean, and its place, neighbours and axis are those of one of them. Only the defect's own atoms, those with the most spin and the most strongly coupled are given, and none that lies nearly as close to the defect's image in the next cell. The values are for one frozen structure, whose spin can be gathered on fewer atoms than ESR finds. A real centre that hops or tunnels between like distortions shows their average, and one on another of the host's sites may differ.", "approximate_point_group": "C1", "shells": [{"nucleus": "¹¹⁹Sn", "count": 1, "role": "the defect's own and the one with the most spin in HSE06", "place_Å": "0.81 1.23 0.28", "neighbours": "4 O at 1.96 to 2.11 Å", "spin_on_each_atom": {"HSE06": 0.459, "DD-PBE0": 0.479, "r²SCAN": 0.443, "PBEsol": 0.406}, "spin_in_its_sphere_in_HSE06": {"s": 0.318, "p": 0.086, "d": 0.015, "f": 0.017}, "isotropic_a_MHz": {"HSE06": -15468, "DD-PBE0": -15796, "r²SCAN": -15831, "PBEsol": -14210}, "axial_b_MHz": {"HSE06": -208, "DD-PBE0": -232, "r²SCAN": -197, "PBEsol": -160}, "principal_values_in_HSE06_MHz": [-15884, -15268, -15252], "axis_of_b_in_HSE06": "-0.37 0.58 0.72"}, {"nucleus": "⁶³Cu", "count": 1, "role": "the defect's own", "place_Å": "-0.81 -1.23 -0.28", "from_the_nearest_atom_with_the_most_spin_Å": 3.0, "neighbours": "3 O at 1.97 to 2.05 Å", "spin_on_each_atom": {"HSE06": 0.011, "DD-PBE0": 0.006, "r²SCAN": 0.026, "PBEsol": 0.036}, "spin_in_its_sphere_in_HSE06": {"s": -0.001, "d": 0.012}, "isotropic_a_MHz": {"HSE06": -20.8, "DD-PBE0": -16.8, "r²SCAN": -37.9, "PBEsol": -26.9}, "core's_part_of_a_in_HSE06_MHz": -2.84, "axial_b_MHz": {"HSE06": -4.29, "DD-PBE0": -2.62, "r²SCAN": -9.49, "PBEsol": -12.6}, "principal_values_in_HSE06_MHz": [-29.3, -20.5, -12.5], "quadrupole_coupling_eQVzz/h_MHz": {"HSE06": -62.1, "DD-PBE0": -66.8, "r²SCAN": -59.1, "PBEsol": -49.8}, "η_in_HSE06": 0.18}, {"nucleus": "¹⁷O", "count": 1, "place_Å": "-0.43 -0.08 1.37", "from_the_nearest_atom_with_the_most_spin_Å": 2.11, "neighbours": "1 Si at 1.61 Å, 1 Cu at 2.05 Å and 1 Sn at 2.11 Å", "spin_on_each_atom": {"HSE06": 0.157, "DD-PBE0": 0.156, "r²SCAN": 0.156, "PBEsol": 0.156}, "spin_in_its_sphere_in_HSE06": {"s": 0.015, "p": 0.119}, "isotropic_a_MHz": {"HSE06": -135, "DD-PBE0": -144, "r²SCAN": -133, "PBEsol": -119}, "core's_part_of_a_in_HSE06_MHz": 18.9, "axial_b_MHz": {"HSE06": -25.1, "DD-PBE0": -25.2, "r²SCAN": -25.2, "PBEsol": -24.0}, "principal_values_in_HSE06_MHz": [-185, -111, -110], "axis_of_b_in_HSE06": "0.42 0.83 -0.36", "quadrupole_coupling_eQVzz/h_MHz": {"HSE06": -2.85, "DD-PBE0": -2.97, "r²SCAN": -2.63, "PBEsol": -2.54}, "η_in_HSE06": 0.85}, {"nucleus": "¹⁷O", "count": 1, "place_Å": "0.51 2.47 -1.23", "from_the_nearest_atom_with_the_most_spin_Å": 1.97, "neighbours": "1 Si at 1.59 Å and 1 Sn at 1.97 Å", "spin_on_each_atom": {"HSE06": 0.142, "DD-PBE0": 0.14, "r²SCAN": 0.141, "PBEsol": 0.143}, "spin_in_its_sphere_in_HSE06": {"s": 0.013, "p": 0.112}, "isotropic_a_MHz": {"HSE06": -113, "DD-PBE0": -119, "r²SCAN": -115, "PBEsol": -103}, "core's_part_of_a_in_HSE06_MHz": 17.9, "axial_b_MHz": {"HSE06": -23.5, "DD-PBE0": -23.4, "r²SCAN": -23.3, "PBEsol": -22.5}, "principal_values_in_HSE06_MHz": [-160, -89.7, -89.4], "axis_of_b_in_HSE06": "-0.14 -0.38 0.91", "quadrupole_coupling_eQVzz/h_MHz": {"HSE06": -4.34, "DD-PBE0": -4.38, "r²SCAN": -4.06, "PBEsol": -4.18}, "η_in_HSE06": 0.79}, {"nucleus": "¹⁷O", "count": 1, "place_Å": "2.73 1.00 0.55", "from_the_nearest_atom_with_the_most_spin_Å": 1.96, "neighbours": "1 Si at 1.60 Å and 1 Sn at 1.96 Å", "spin_on_each_atom": {"HSE06": 0.102, "DD-PBE0": 0.099, "r²SCAN": 0.1, "PBEsol": 0.104}, "spin_in_its_sphere_in_HSE06": {"s": 0.009, "p": 0.082}, "isotropic_a_MHz": {"HSE06": -73.7, "DD-PBE0": -77.0, "r²SCAN": -74.1, "PBEsol": -68.1}, "core's_part_of_a_in_HSE06_MHz": 13.2, "axial_b_MHz": {"HSE06": -17.4, "DD-PBE0": -17.2, "r²SCAN": -17.0, "PBEsol": -16.7}, "principal_values_in_HSE06_MHz": [-108, -56.5, -56.2], "axis_of_b_in_HSE06": "0.94 -0.27 -0.23", "quadrupole_coupling_eQVzz/h_MHz": {"HSE06": -4.34, "DD-PBE0": -4.39, "r²SCAN": -4.08, "PBEsol": -4.15}, "η_in_HSE06": 0.83}, {"nucleus": "¹⁷O", "count": 1, "place_Å": "0.05 3.35 2.55", "from_the_nearest_atom_with_the_most_spin_Å": 3.2, "neighbours": "2 Si at 1.61 to 1.62 Å", "spin_on_each_atom": {"HSE06": 0.056, "DD-PBE0": 0.059, "r²SCAN": 0.056, "PBEsol": 0.052}, "spin_in_its_sphere_in_HSE06": {"s": 0.004, "p": 0.015}, "isotropic_a_MHz": {"HSE06": -33.6, "DD-PBE0": -35.2, "r²SCAN": -37.7, "PBEsol": -31.3}, "core's_part_of_a_in_HSE06_MHz": 2.19, "axial_b_MHz": {"HSE06": -3.59, "DD-PBE0": -3.74, "r²SCAN": -4.03, "PBEsol": -3.29}, "principal_values_in_HSE06_MHz": [-40.8, -30.0, -30.0], "axis_of_b_in_HSE06": "-0.18 0.69 0.70", "quadrupole_coupling_eQVzz/h_MHz": {"HSE06": -5.61, "DD-PBE0": -5.72, "r²SCAN": -5.37, "PBEsol": -5.3}, "η_in_HSE06": 0.21}, {"nucleus": "¹⁷O", "count": 1, "place_Å": "0.79 -0.39 -1.05", "from_the_nearest_atom_with_the_most_spin_Å": 2.1, "neighbours": "1 Si at 1.61 Å, 1 Cu at 1.97 Å and 1 Sn at 2.10 Å", "spin_on_each_atom": {"HSE06": 0.008, "DD-PBE0": 0.005, "r²SCAN": 0.009, "PBEsol": 0.014}, "spin_in_its_sphere_in_HSE06": {"s": 0.002, "p": 0.005}, "isotropic_a_MHz": {"HSE06": -16.6, "DD-PBE0": -13.0, "r²SCAN": -17.1, "PBEsol": -25.1}, "core's_part_of_a_in_HSE06_MHz": 0.61, "axial_b_MHz": {"HSE06": -1.59, "DD-PBE0": -1.3, "r²SCAN": -1.79, "PBEsol": -2.28}, "principal_values_in_HSE06_MHz": [-19.8, -15.1, -15.0], "axis_of_b_in_HSE06": "-0.12 0.58 0.80", "quadrupole_coupling_eQVzz/h_MHz": {"HSE06": -4.19, "DD-PBE0": -4.34, "r²SCAN": -3.9, "PBEsol": -3.79}, "η_in_HSE06": 0.96}, {"nucleus": "²⁹Si", "count": 1, "place_Å": "-0.86 2.82 -1.97", "from_the_nearest_atom_with_the_most_spin_Å": 3.21, "neighbours": "4 O at 1.59 to 1.62 Å", "spin_on_each_atom": {"HSE06": 0.003, "DD-PBE0": 0.002, "r²SCAN": 0.003, "PBEsol": 0.004}, "spin_in_its_sphere_in_HSE06": {"p": 0.001, "d": 0.001}, "isotropic_a_MHz": {"HSE06": -3.54, "DD-PBE0": -1.84, "r²SCAN": -3.67, "PBEsol": -5.84}, "axial_b_MHz": {"HSE06": -1.26, "DD-PBE0": -1.21, "r²SCAN": -1.22, "PBEsol": -1.27}, "principal_values_in_HSE06_MHz": [-6.06, -2.4, -2.15], "axis_of_b_in_HSE06": "0.99 -0.10 0.10"}], "agreement_between_methods": {"about": "Each is against HSE06. The overlap is 1 − Σ|s − s′|/Σ(|s| + |s′|) over all atoms, and is 1 where their spins are the same. The counts and the mean are over the shells above that have a principal value of 5 MHz or more in HSE06, and the mean is of the changes' sizes, in the principal value whose axis lies nearest to that of HSE06's largest.", "DD-PBE0": {"overlap_of_the_atoms'_spins": 0.98, "shells_with_the_same_sign_of_a": "8 of 8", "same_strongest_shell": true, "mean_change_in_the_largest_principal_value_percent": 12}, "r²SCAN": {"overlap_of_the_atoms'_spins": 0.98, "shells_with_the_same_sign_of_a": "8 of 8", "same_strongest_shell": true, "mean_change_in_the_largest_principal_value_percent": 15}, "PBEsol": {"overlap_of_the_atoms'_spins": 0.94, "shells_with_the_same_sign_of_a": "8 of 8", "same_strongest_shell": true, "mean_change_in_the_largest_principal_value_percent": 26}}, "host_crystal": {"space_group": "P3_221", "primitive_cell_Å": ["4.9192 0.0000 0.0000", "-2.4596 4.2602 0.0000", "0.0000 0.0000 5.4160"], "supercell_matrix": [[-2, 1, 0], [-2, -3, 0], [2, 1, 2]], "nearest_image_Å": 13}, "run_times": ["a rough start in PBEsol or PBEsol+U, an HSE06 relaxation, and the couplings in HSE06 and then in the three other methods, in VASP (145 atoms): 5,631 s on 16 vCPUs (Intel Xeon)."]}